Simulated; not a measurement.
{"formula": "LiNbS2", "space_group": "P6_3/mmc", "property": "electric field gradients and quadrupole couplings", "method": {"name": "r²SCAN", "program": "dft", "known_error": "In our tests on 74 crystals, 83 quadrupole couplings of various elements lay typically 10% from the measured ones, and within 25% four times in five, though small ones can be far off."}, "notes": ["The gradients are for atoms at rest. Vzz is the tensor's principal value of largest size. A coupling is the size of eQVzz/h, for the isotope's tabulated quadrupole moment Q (Stone, IAEA, INDC(NDS)-0833, 2021)."], "structure": {"cell": {"a": 3.371, "c": 12.891}, "sites": [["Li", "2a", 0, 0, 0], ["Nb", "2b", 0, 0, 0.25], ["S", "4f", "1/3", "2/3", 0.1281]], "relaxed_in": "r²SCAN", "starting_structure": "a measured one from the Crystallography Open Database"}, "values": {"sites": {"Li": {"Vzz_1e21_V_per_m2": -0.049, "asymmetry": 0.0, "isotope": "7Li", "quadrupole_coupling_size_MHz": 0.047, "highest_NQR_line_MHz": 0.024}, "Nb": {"Vzz_1e21_V_per_m2": -3.13, "asymmetry": 0.0, "Vzz_axis": "along c", "isotope": "93Nb", "quadrupole_coupling_size_MHz": 24.2, "highest_NQR_line_MHz": 4.03}, "S": {"Vzz_1e21_V_per_m2": -2.12, "asymmetry": 0.0, "isotope": "33S", "quadrupole_coupling_size_MHz": 3.56, "highest_NQR_line_MHz": 1.78}}}, "ground_state": {"method": "r²SCAN", "program": "dft", "energy_above_hull_meV_per_atom": 0, "magnetic_order": "none"}, "notes_on_the_results": {"notes": ["By Löwdin's projections, Nb's d orbitals hold 4.21 electrons, and dxy + dx²−y² − (dxz + dyz)/2 − dz² is +0.01, with z along the axis of Vzz. These counts move charge from anions to cations, so they compare only between sites with like neighbours, and to about 0.03 electron. A positive imbalance makes Vzz more positive, but uneven p orbitals, which aren't counted, often outweigh it.", "The remaining notes are on the crystal's structure and ground state.", "At its size, the gap in r²SCAN is typically 20 to 40% too narrow, by our tests, and can be under half the real one."]}, "run_times": {"this_property": ["r²SCAN single point with electric field gradients (8 atoms, 363 k-points): 4 s on 4 vCPUs (AMD EPYC).", "r²SCAN single point (8 atoms, 363 k-points): 6 s on 4 vCPUs (Intel Xeon).", "Together these used 40 vCPU-seconds."]}}